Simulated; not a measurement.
{"formula": "Y3CuTe2", "space_group": "C2/m", "property": "Bader charges", "method": {"name": "r²SCAN+rVV10, with Bader's analysis of the density", "program": "our DFT code", "known_error": "In our tests on over 100 crystals, our DFT code's and VASP's mean charges of an element differed by 0.01 e in the median, and by about 0.3 e at most, in perchlorates, where our DFT code's match a calculation with all the electrons."}, "notes": ["Sites are numbered by element in the order of the structure's list, and are given only where an element's atoms differ by 0.05 e or more.", "A Bader charge is not an oxidation state: in a salt it's usually smaller, and in an alloy it also counts how the atoms share the space.", "Our own script averages the atoms' charges, and gives any maximum of the density on a bond between two like atoms of a non-metal or metalloid to those atoms.", "Electrons between the atoms, as in an electride, count as an atom's unless the density has a maximum there.", "The values leave out spin–orbit coupling."], "values": {"mean_charges_e": {"Y": 1.64, "Cu": -1.96, "Te": -1.48}, "charges_of_unlike_sites_e": {"Te1": -1.54, "Te2": -1.46, "Te3": -1.46}, "mean_basin_volumes_Å3": {"Y": 17.3, "Cu": 32.0, "Te": 39.7}}, "structure": {"cell": {"a": 7.252, "b": 12.576, "c": 7.568, "beta": 108.85}, "sites": [["Y", "4i", 0.2806, 0, 0.7779], ["Y", "8j", 0.2461, 0.3231, 0.7719], ["Cu", "4g", 0, 0.3311, 0], ["Te", "2a", 0, 0, 0], ["Te", "2d", 0, 0.5, 0.5], ["Te", "4h", 0, 0.1574, 0.5]], "relaxed_in": "r²SCAN+rVV10", "starting_structure": "a calculated one from the Alexandria database"}, "ground_state": {"method": "r²SCAN+rVV10", "program": "our DFT code", "energy_above_hull_meV_per_atom": 71, "magnetic_order": "none"}, "run_times": {"this_property": ["Our DFT code, r²SCAN+rVV10 single point with Bader charges (12 atoms, 294 k-points): 29 s on 16 vCPUs (Intel Xeon)."]}}